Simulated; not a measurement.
{"formula": "KY(BH4)4", "space_group": "Cmcm", "property": "effective masses", "method": {"name": "r²SCAN without spin–orbit coupling or phonons, as the bare bands' conductivity masses, averaged over each edge's carriers at 300 K", "program": "The DFT code and BoltzTraP2 26.3.1", "known_error": "We have no test on bands as narrow as its holes', whose masses depend strongly on the functional, and whose real carriers often hop as small polarons, while in our tests the electrons' masses of 12 semiconductors were 8% off HSE06's."}, "notes": ["A carrier's mass is the harmonic mean over directions.", "The distance to the next band is the least at one k-point, among the states within 0.1 eV of the edge.", "A density-of-states mass gives the effective density of states at 300 K, and can lie under the conductivity mass where a band isn't parabolic.", "Coordinates of k are in the reciprocal axes of the conventional cell.", "The remaining notes are on the crystal's structure and ground state.", "The gap in r²SCAN is typically 20 to 30% too narrow, by our tests."], "structure": {"cell": {"a": 8.332, "b": 12.536, "c": 9.647}, "sites": [["K", "4a", 0, 0, 0], ["Y", "4c", 0, 0.3638, 0.25], ["B", "8f", 0, 0.2552, 0.0373], ["B", "8g", 0.2403, 0.4817, 0.25], ["H", "8f", 0, 0.2055, 0.5686], ["H", "8f", 0, 0.3516, 0.013], ["H", "8g", 0.1456, 0.04, 0.25], ["H", "8g", 0.2206, 0.8868, 0.25], ["H", "16h", 0.1192, 0.2367, 0.11], ["H", "16h", 0.1561, 0.4971, 0.1473]], "relaxed_in": "r²SCAN", "starting_structure": "a calculated one from the Materials Project"}, "values": {"electron_mass_mₑ": 1.6, "electron_masses_by_direction_mₑ": {"along a": 1.2, "along b": 1.4, "along c": 3.1}, "electron_density_of_states_mass_mₑ": 2.7, "effective_density_of_conduction_states_at_300_K_per_cm3": 1.1e+20, "conduction_bottom_at": "zone-boundary point k = (0, 1, 0)", "distance_to_the_next_conduction_band_eV": 0.0, "hole_mass_mₑ": 5.0, "hole_masses_by_direction_mₑ": {"along c": 3.8, "along a": 5.6, "along b": 6.4}, "hole_density_of_states_mass_mₑ": 4.4, "effective_density_of_valence_states_at_300_K_per_cm3": 2.3e+20, "valence_top_at": "zone-boundary point k = (0, 1, 0)", "distance_to_the_next_valence_band_eV": 0.01}, "ground_state": {"method": "r²SCAN", "program": "dft", "energy_above_hull_meV_per_atom": 6, "magnetic_order": "none"}, "run_times": {"this_property": ["r²SCAN single point with band energies, 6 runs (44 atoms, 3×3×3 k-mesh): from 8 s (bands at 32 k-points) to 23 s (bands at 320 k-points) on 16 vCPUs (AMD EPYC), summing to 93 s.", "r²SCAN single point with band energies (44 atoms, 3×3×3 k-mesh, bands at 1 k-point): 11 s on 4 vCPUs (AMD EPYC).", "BoltzTraP2, band interpolation and Boltzmann transport (44 atoms, 13 bands, 494 irreducible k-points): 14 s on 4 vCPUs (AMD EPYC).", "Together these used 26 vCPU-minutes."]}}